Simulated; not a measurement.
{"formula": "ZrPt9In2", "space_group": "P4/mmm", "property": "optical response and colour of a metal", "method": {"name": "r²SCAN", "program": "dft", "known_error": "In our tests on 21 metals, its reflectance near 633 nm missed the measured one by 4 percentage points in the median, but by 19 to 28 in copper, TiN and AuAl₂, and in an earlier test by 38 in VN."}, "notes": ["The spectrum is that of independent particles, without local fields or spin–orbit coupling. The free electrons' damping isn't calculated, but taken as 0.1 eV. The transitions between bands are smeared by 0.1 eV, and their lifetimes, which would smooth peaks and dips, are left out.", "A reflectance is a flat surface's at normal incidence, and the colour is that of its mirror reflection in daylight. They and ε are means over polarisations. The film is free-standing and has that mean ε, and the sunlight is AM1.5G. The sphere is far smaller than the wavelength, and a value for a range is a mean over photon energy.", "The lowest plasmon is taken as the first energy at which ε₁ rises through zero with an ε₂ under 2, or under 5 if that zero is sharp. The strongest peak of energy loss can lie far higher. Over 8 eV ε₁ often grazes zero, so the plasmon can be many eV wide, and another zero could have counted. Its energy hasn't been tested against measurement."], "structure": {"cell": {"a": 4.023, "c": 12.012}, "sites": [["Zr", "1a", 0, 0, 0], ["Pt", "1c", 0.5, 0.5, 0], ["Pt", "2e", 0, 0.5, 0.5], ["Pt", "2h", 0.5, 0.5, 0.3329], ["Pt", "4i", 0, 0.5, 0.1642], ["In", "2g", 0, 0, 0.3352]], "relaxed_in": "r²SCAN", "starting_structure": "a calculated one from the Alexandria database"}, "values": {"unscreened_plasma_energy_of_free_electrons_eV": 3.63, "least_unscreened_plasma_energy_over_polarisations_eV": 3.44, "polarisation_of_plasmon_and_onset": "none, as they are those of the mean ε", "lowest_plasmon_eV": 23.0, "interband_onset_eV": null, "reflectance_percent": {"450 nm": 63, "550 nm": 62, "633 nm": 63, "650 nm": 62}, "permittivity_at_633_nm": {"ε1": 6.9, "ε2": 43}, "interband_ε2": {"0.5 eV": 31, "0.75 eV": 40, "1 eV": 36, "1.25 eV": 24, "1.5 eV": 27, "2 eV": 41, "3 eV": 16, "5 eV": 8.1}, "colour_CIELAB": {"L*": 84, "a*": -1, "b*": 0, "C*": 1}, "sunlight_absorbed_by_an_opaque_piece_percent": 40, "daylight_through_a_10_nm_film_percent": 11, "width_of_hyperbolic_range_eV": 0.0, "absorption_of_a_small_sphere_in_water_um2_per_um3": {"400 to 700 nm": 10, "700 to 1350 nm": 3.4}, "mean_interband_ε2_from_800_to_2500_nm": 32}, "ground_state": {"method": "r²SCAN", "program": "dft", "energy_above_hull_meV_per_atom": 0, "magnetic_order": "none"}, "notes_on_the_results": {"notes": ["The free electrons' plasma energy is 3.63 eV (3.7 across c and 3.4 along c). The mean ε₁ first rises through zero at 0.55 eV, but with an ε₂ of 38 that is too damped to count as a plasmon. The lowest zero that is sharp, or has little loss, is the plasmon at 23.00 eV.", "Up to 8 eV, the mean ε₂ of the transitions between bands has local peaks of 43 at 0.8 eV and 43 at 1.9 eV. It is already over 1 at 0.3 eV, the lowest energy that is looked at, so no onset is given. A clear window, in which it stays under 1 just above the plasmon, is looked for only where the plasmon lies under 5 eV.", "At 633 nm, depending on the polarisation, it reflects 64% across c and 60% along c, a contrast of 4 points.", "The absorption of a small sphere of it in water has no strong, clear peak between 0.5 and 5 eV, but rises to 65 μm² per μm³ by 5 eV. The sphere's plasmon needs ε₁ near −3.5 and a small ε₂.", "From 3.99 eV to 4.17 eV, ε₁ is negative for one polarisation and positive for another, and that is the widest of several such stretches. But to count as hyperbolic it has to be larger in size than ε₂ in both, and no such range is 0.05 eV wide. Within that stretch it comes nearest at 4.08 eV, where ε is −2.5 + 10i across c and 0.34 + 12i along c."]}, "run_times": {"this_property": ["r²SCAN single point with independent-particle optics (12 atoms, 324 k-points, 162-point k-mesh for the optics, 210 bands, k·p interpolation between the k-points): 2.6 min on 4 vCPUs (AMD EPYC)."]}}